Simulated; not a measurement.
{"formula": "RhAl", "space_group": "Pm-3m", "property": "relaxed structure and ground state", "method": {"name": "PBEsol", "program": "dft", "in_general": "The crystal is relaxed with density functional theory in a plane-wave PAW code, using PBEsol, a GGA functional, with spin. DFT starts from a learned potential's guess (PET-MAD or PET-OMat) where that lies near the starting structure, and from the starting structure too where the guess goes far. A few collinear magnetic orders are tried wherever a moment survives, and the relaxation keeps the starting symmetry unless such an order lowers it. All this is at 0 K, for perfectly ordered crystals, without zero-point energy, spin–orbit coupling, a Hubbard U or long-range dispersion forces."}, "structure": {"cell": {"a": 2.972}, "sites": [["Rh", "1a", 0, 0, 0], ["Al", "1b", 0.5, 0.5, 0.5]], "relaxed_in": "PBEsol", "starting_structure": "a calculated one from the Materials Project", "before_relaxation": {"space_group": "Pm-3m", "cell": {"a": 2.977}, "sites": [["Rh", "1a", 0, 0, 0], ["Al", "1b", 0.5, 0.5, 0.5]]}}, "values": {"volume_Å3_per_atom": 13.12, "density_g_per_cm3": 8.22, "formation_energy_eV_per_atom": -1.089, "band_gap_eV": 0.0, "magnetic_order": "none"}, "notes_on_the_results": {"notes": ["Relaxed RhAl: space group Pm-3m, 2 atoms in the primitive cell, 13.12 Å³ per atom, 8.22 g/cm³", "Neighbours: Rh has 8 Al at 2.57 Å and 6 Rh at 2.97 Å. Al has 8 Rh at 2.57 Å and 6 Al at 2.97 Å.", "Formation energy: −1.089 eV per atom, from fcc Rh (space group Fm-3m) and fcc Al (space group Fm-3m).", "Magnetism: no moments. No lower state came from starting with parallel spins.", "Band gap (PBEsol): none, so it is a metal. The density of states at the Fermi level, averaged over about 0.1 eV, is 0.23 per eV per atom."]}, "run_times": {"this_calculation": ["PBEsol single point, 4 runs (2 atoms): from 4 s (500 k-points, spin-polarised) to 5 s (2,048 k-points, spin-polarised, light settings) on 4 vCPUs (AMD EPYC), summing to 17 s.", "PBEsol relaxation, 2 runs (2 atoms): 6 s (3,456 k-points, 5 steps) and 9 s (8,788 k-points, 3 steps) on 4 vCPUs (AMD EPYC).", "PBEsol single point with band energies (2 atoms, 13×13×13 k-mesh, bands at 288 k-points): 5 s on 4 vCPUs (AMD EPYC).", "Together these used 2.5 vCPU-minutes."]}}